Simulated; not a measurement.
{"formula": "LaMgNi4", "space_group": "F-43m", "property": "surface energy and work function", "of": {"face": "(1 0 0)", "termination": "half a plane of La, with 2 Ni at 0.87 Å beneath it as cut"}, "method": {"name": "r²SCAN on a slab", "program": "dft", "known_error": "In our r²SCAN tests on four faces of Fe and Ni, work functions were 0.25 to 1.0 eV too low, and Fe's mean surface energy matched measurement; other magnets' are untested."}, "notes": ["The slab was started in the crystal's magnetic order, and no other was tried at the face.", "The surface stress is rough: in our test on one face of a metal, it went from 0.8 to 1.9 N/m with the mesh and the thickness.", "The cut leaves half of one plane on each side, and a face that ends in a whole plane can have very different values.", "The cut breaks 23.9 La–Ni (2.94 Å), 16.0 Mg–Ni (2.93 Å), 16.0 Ni–Ni (2.46 Å) and 8.0 La–Mg (3.07 Å) bonds per nm², for the two new faces together.", "The slab is bare and stoichiometric. A learned potential (PET-OMat) chose its cut and starting positions, from which r²SCAN relaxed it. A reconstruction may have been missed, and no other thickness was tried."], "caution": "The crystal's structure or ground state is in some doubt; see the notes after the results.", "values": {"surface_energy_J_per_m2": 1.45, "work_function_eV": 2.89, "tensile_surface_stress_averaged_over_directions_N_per_m": 2.4, "outer_atoms_move_out_from_slab_middle_A": {"La": -0.12}}, "structure": {"cell": {"a": 7.08}, "sites": [["La", "4a", 0, 0, 0], ["Mg", "4c", 0.25, 0.25, 0.25], ["Ni", "16e", 0.6231, 0.6231, 0.6231]], "relaxed_in": "r²SCAN", "starting_structure": "a calculated one from the Materials Project", "slab": {"atoms": 36, "thickness_A": 10.6, "surface_cell": {"a": 7.08, "b": 7.08, "gamma": 90.0}}}, "ground_state": {"method": "r²SCAN", "program": "dft", "energy_above_hull_meV_per_atom": 0, "magnetic_order": "ferromagnetic", "kind_of_order_is_decided_in_this_method": false}, "notes_on_the_results": {"notes": ["Another cut of this face gives 1.47 J/m², as the mean of its two sides.", "Another cut of this face gives 1.41 J/m².", "The remaining notes are on the crystal's structure and ground state.", "The magnetic order is undecided, since the lowest states are too close to rank with confidence. DFT often gives a metal weak moments that the real one lacks, so this one's may not be real."]}, "run_times": {"this_property": ["The learned potential PET-OMat, first guess at the structure, which DFT may not use (6 atoms): 12 s on 4 vCPUs (AMD EPYC).", "The learned potential PET-OMat, screening and relaxations of candidate slabs, 3 runs (at most 96 atoms): from 58 s (1 face) to 3.4 min (7 faces) on 16 vCPUs, summing to 5.7 min.", "r²SCAN relaxation in a fixed cell, 8 runs (spin-polarised, cell with vacuum): from 71 s (18 atoms, 64 k-points, 4 steps) to 6.2 min (30 atoms, 48 k-points, 8 steps) on 16 vCPUs (AMD EPYC), summing to 28 min.", "r²SCAN single point, 11 runs (spin-polarised): from 46 s (18 atoms, 121 k-points, cell with vacuum) to 8.5 min (36 atoms, 77 k-points, cell with vacuum) on 16 vCPUs (AMD EPYC), summing to 36 min.", "r²SCAN single point (6 atoms, 1,936 k-points, spin-polarised): 3.5 min on 4 vCPUs (AMD EPYC).", "Together these used 19 vCPU-hours.", "These runs were for 8 cuts of its faces together."]}}